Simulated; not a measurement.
{"formula": "PbBi2CdO6", "space_group": "R3", "property": "refractive index and optical absorption", "method": {"name": "r²SCAN by independent particles, moved to HSE06's gap, without excitons, local fields, phonons or spin–orbit coupling", "program": "dft", "known_error": "In our tests on 54 crystals with direct gaps over 1.2 eV, it missed the refractive index measured below the gap by 3% on average, while Abbe numbers were about a quarter too high, and absorption near the edge was often only half the measured."}, "notes": ["If p, d or f levels of Pb and Bi form a band edge, spin–orbit coupling mixes them, which can brighten a weak or forbidden transition, though not one that parity forbids.", "The onsets share the error of HSE06's gap. In our tests on 150 semiconductors to which it gave 1 to 4 eV, HSE06 missed the measured gap by 0.3 eV on average, and was up to about 1 eV too narrow in ionic ones.", "Coordinates of k are in the reciprocal axes of the conventional cell.", "The remaining notes are on the crystal's structure and ground state.", "The gap of an oxide of Zn, Cd, In or tetravalent Sn in r²SCAN is often half the real one."], "caution": "Some of these results are doubtful; see the notes after them.", "values": {"refractive_index_at_long_wavelengths": 2.35, "electronic_permittivity": 5.53, "refractive_index_at_589_nm": 2.49, "refractive_index_at_589_nm_by_polarisation": {"across c": 2.53, "along c": 2.42}, "birefringence_at_long_wavelengths": 0.081, "birefringence_at_589_nm": 0.11, "abbe_number": 12, "onset_of_direct_absorption_at_1_per_μm_eV": 3.05, "onset_above_band_gap_eV": 0.12, "onset_of_direct_absorption_at_10_per_μm_eV": 3.44, "direct_absorption_at_589_nm_per_μm": 0, "efficiency_of_an_ideal_solar_cell_0.5_μm_thick_by_direct_absorption_percent": 3.7}, "structure": {"cell": {"a": 5.972, "c": 14.832}, "sites": [["Pb", "3a", 0, 0, 0], ["Bi", "3a", 0, 0, 0.214], ["Bi", "3a", 0, 0, 0.7139], ["Cd", "3a", 0, 0, 0.4908], ["O", "9b", 0.0293, 0.749, 0.1082], ["O", "9b", 0.0301, 0.4177, 0.276]], "relaxed_in": "r²SCAN", "starting_structure": "a calculated one from the Alexandria database"}, "ground_state": {"method": "r²SCAN", "program": "dft", "energy_above_hull_meV_per_atom": 23, "magnetic_order": "none"}, "notes_on_the_results": {"notes": ["Every transition is moved up by 0.78 eV, which makes the least direct gap 3.04 eV, as in HSE06. The band gap in HSE06 is 2.94 eV, and without phonons nothing is absorbed between the two.", "The transition across r²SCAN's least direct gap, at a point near k = (0.24, −0.1, 0.05), is weak: its Kane energy 2|p|²/m is 0.04 eV, as a mean over polarisations (0.06 across c and 0.01 along c). The first transition at that point whose mean Kane energy is 1 eV or more lies 2.32 eV higher.", "The polarisations' onsets lie close together: their spread, from where one reaches 1 per μm to where all do, is 0.06 eV.", "Up to 10 eV, the mean ε₂, smoothed by 0.1 eV, has peaks of 5.9 at 3.6 eV, 6.9 at 5.6 eV and 7.2 at 7.3 eV.", "Sunlight (AM1.5G) offers 2.2 mA/cm² above the band gap of 2.94 eV, of which a film 500 nm thick on a mirror, with no reflection at its front, absorbs 1.5 by direct transitions. With only the radiative loss of a perfect absorber with that gap, a film's efficiency would be 3.7%.", "Spin–orbit coupling, which is left out, narrows the least direct gap by 0.11 eV, and may move the onsets by as much."]}, "run_times": {"this_property": ["HSE06 single point with band energies (10 atoms, 4×4×4 k-mesh, bands at 2 k-points): 43 s on 16 vCPUs (Intel Xeon).", "r²SCAN single point with independent-particle optics (10 atoms, 5×5×5 k-mesh, 83 bands, k·p interpolation between the k-points): 17 s on 4 vCPUs (AMD EPYC).", "r²SCAN single point with independent-particle optics (10 atoms, 5×5×5 k-mesh, 1 k-point for the optics, 16 empty bands): 9 s on 4 vCPUs (AMD EPYC).", "Together these used 13 vCPU-minutes."]}}